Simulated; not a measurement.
{"formula": "SrYPd2Al4", "space_group": "Amm2", "property": "relaxed structure and formation energy", "method": {"name": "r²SCAN", "program": "dft", "known_error": "On alloys and other crystals with few anions or none in our tests, it missed measured formation enthalpies by 0.05 eV per atom and volumes by 1.5% on average. Its competing phases and elements may have used any of our builds. Put on one zero, their energies agreed within 0.13 meV per atom in nine of ten, but about one magnetic run in fifty ended in another state."}, "notes": ["A learned potential took the relaxation's first steps, and DFT finished it. No distortion of lower symmetry was looked for, except any that an order of spins or orbitals brings, so the crystal may be unstable against one.", "The hull is built from a list of measured and predicted phases of these elements, in the same method. Most of those were relaxed by a learned potential and then loosely by DFT, which in a few left the potential's cell as it was.", "In our tests the cohesive energies of 22 transition metals missed by 0.4 eV per atom on average, and a compound carries its elements' errors in proportion.", "The states at the Fermi level are averaged over about 0.1 eV.", "A label such as Pd1 counts that element's sites, in the structure's order.", "Our list of phases has no other structure of this formula, so none was compared."], "values": {"formation_energy_eV_per_atom": -0.706, "energy_above_hull_meV_per_atom": 45, "cohesive_energy_eV_per_atom": 4.27, "band_gap_eV": 0.0, "states_at_fermi_level_per_eV_per_atom": 0.49, "unenhanced_sommerfeld_coefficient_mJ_per_K2_per_mol_of_atoms": 1.16, "density_g_per_cm3": 5.0, "volume_Å3_per_atom": 20.63, "magnetic_order": "none", "dimensions_of_bonding": 3, "is_polar": true, "nearest_neighbours_Å": {"Pd–Al": 2.53, "Sr–Pd": 2.96, "Y–Pd": 2.96}, "neighbours": {"Sr": "3 Pd (1 at 2.96 and 2 at 3.23 Å), 10 Al (4 at 3.32, 2 at 3.35 and 4 at 3.50 Å) and 2 Y at 3.81 Å", "Y": "3 Pd (1 at 2.96 and 2 at 3.23 Å), 10 Al (4 at 3.25, 2 at 3.28 and 4 at 3.49 Å) and 2 Sr at 3.81 Å", "Pd1": "6 Al (2 at 2.58 and 4 at 2.61 Å) and 3 Sr (1 at 2.96 and 2 at 3.23 Å)", "Pd2": "6 Al (2 at 2.53 and 4 at 2.56 Å) and 3 Y (1 at 2.96 and 2 at 3.23 Å)", "Al1": "3 Pd (1 at 2.53 and 2 at 2.61 Å), 3 Al (1 at 2.87 and 2 at 2.91 Å), 2 Y at 3.25 Å and 3 Sr (1 at 3.35 and 2 at 3.50 Å)", "Al2": "3 Pd (2 at 2.56 and 1 at 2.58 Å), 3 Al (1 at 2.70 and 2 at 2.91 Å), 3 Y (1 at 3.28 and 2 at 3.49 Å) and 2 Sr at 3.32 Å"}, "lowest_mixture_of_other_formulas": [{"formula": "SrPdAl2", "space_group": "Cmcm", "share_of_atoms": 0.5, "formation_energy_eV_per_atom": -0.665, "structure_is_by_analogy": true}, {"formula": "YPdAl2", "space_group": "Cmcm", "share_of_atoms": 0.5, "formation_energy_eV_per_atom": -0.837, "structure_is_by_analogy": true}], "energy_above_that_mixture_meV_per_atom": 45}, "structure": {"cell": {"a": 7.225, "b": 4.22, "c": 10.825}, "sites": [["Sr", "2a", 0, 0, 0], ["Y", "2b", 0.5, 0, 0.1128], ["Pd", "2a", 0, 0, 0.2737], ["Pd", "2b", 0.5, 0, 0.839], ["Al", "4c", 0.1984, 0, 0.7207], ["Al", "4c", 0.3129, 0, 0.3887]], "relaxed_in": "r²SCAN", "before_relaxation": {"source": "a calculated one from the Open Quantum Materials Database", "space_group": "Amm2", "cell": {"a": 7.246, "b": 4.274, "c": 10.473}, "sites": [["Sr", "2a", 0, 0, 0], ["Y", "2b", 0.5, 0, 0.1246], ["Pd", "2a", 0, 0, 0.278], ["Pd", "2b", 0.5, 0, 0.8464], ["Al", "4c", 0.2001, 0, 0.7174], ["Al", "4c", 0.3116, 0, 0.4059]]}}, "notes_on_the_results": {"notes": ["The formation energy is relative to fcc Sr (ferromagnetic in r²SCAN, unlike the real metal; the moments lower that metal by about 8 meV per Sr atom), hcp Y (ferromagnetic in r²SCAN, unlike the real metal; the moments lower that metal by about 40 meV per Y atom), fcc Pd (ferromagnetic in r²SCAN, unlike the real metal; the moments lower that metal by about 10 meV per Pd atom) and fcc Al.", "No lower state came from starting with parallel spins."]}, "run_times": {"relaxation_and_ground_state": ["The learned potential PET-MAD, first guess at the structure, which DFT may not use (8 atoms): 11 s on 4 vCPUs (Intel Xeon).", "r²SCAN single point, 5 runs (8 atoms): from 9 s (240 k-points, light settings) to 18 s (540 k-points) on 4 vCPUs (AMD EPYC), summing to 69 s.", "r²SCAN relaxation (8 atoms, 240 k-points, 5 steps): 7 s on 16 vCPUs (AMD EPYC).", "r²SCAN single point with band energies (8 atoms, 300 k-points, bands at 244 k-points): 11 s on 16 vCPUs (AMD EPYC).", "Together these used 10 vCPU-minutes."]}}